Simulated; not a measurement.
{"formula": "MoCrB3", "space_group": "Cmcm", "property": "orbital make-up of the electronic states", "method": {"name": "r²SCAN, with Löwdin's projections of the states", "program": "our DFT code", "known_error": "In our tests on 61 crystals, our DFT code and VASP agreed within 0.05 eV on a centre and 1 point on a share nine times in ten, but another choice of orbitals often changes a share by 10 to 60% of itself, and typically moves a centre by 0.1 eV, or by 0.3 for an early metal's d and 0.7 for a metal's p."}, "notes": ["Our DFT code projects the states on free atoms' orbitals, made orthogonal by Löwdin's method, and our own script averages over energy, so counts and shares are approximate.", "A shell's centre is the mean energy of the middle 80% of its filled states, over all its element's atoms, and its marks are the means around their 10% and 90% points. Its count includes its share of the bonds, so a formally empty shell has one too.", "Energies are from the Fermi level, and states are counted down to −17 eV. A shell may have gaps between its marks, so its centre is a mean and needn't be a level. Weight in a distant band can pull a mark far out, and the centre too.", "Densities of states are of both spins, and are converged to about 5%, except beside narrow peaks and in dips. Those at the Fermi level are averaged over about 0.1 eV, so beside a steep edge they take in its tail.", "The rest of the states lies in shells that aren't named, such as most elements' outer s, or in no orbital, as between the atoms. Most metals' empty p shells aren't projected on, so their neighbours' counts and shares take in part of that weight.", "The remaining notes are on the crystal's structure and ground state.", "r²SCAN puts the magnetic metals Cr, Fe and Co too low in energy beside many of their compounds, so one that has been made can seem unstable, most of all where that element is among its competing phases.", "A non-collinear magnetic order, of which none was calculated, may be lower.", "r²SCAN can give a metal moments that are too large, or that the real one lacks, and can choose the wrong order."], "structure": {"cell": {"a": 3.159, "b": 18.318, "c": 3}, "sites": [["Mo", "4c", 0, 0.0742, 0.25], ["Cr", "4c", 0, 0.7971, 0.25], ["B", "4c", 0, 0.3759, 0.25], ["B", "4c", 0, 0.4756, 0.25], ["B", "4c", 0, 0.6773, 0.25]], "relaxed_in": "r²SCAN", "starting_structure": "a calculated one from the Alexandria database"}, "values": {"filled_shells": {"Mo 4d": {"electrons_per_atom": 5.1, "centre_eV": -4.48, "lower_mark_eV": -9.7, "upper_mark_eV": -0.8}, "Cr 3d": {"electrons_per_atom": 5.1, "centre_eV": -2.62, "lower_mark_eV": -6.1, "upper_mark_eV": -0.5}, "B 2p": {"electrons_per_atom": 2.5, "centre_eV": -6.07, "lower_mark_eV": -10.7, "upper_mark_eV": -2.9}}, "states_at_the_fermi_level_per_eV_per_atom": 0.34, "mean_states_per_eV_per_atom_in_ranges_from_the_fermi_level": {"−1.5 to 0 eV": 0.4, "−0.3 to 0 eV": 0.33, "0 to 0.3 eV": 0.37, "0 to 1.5 eV": 0.54}, "shares_at_the_fermi_level_percent": {"Cr 3d": 45, "Mo 4d": 38, "B 2p": 14, "the rest": 3}, "states_at_the_fermi_level_per_eV_per_atom_of_its_element": {"Mo 4d": 0.65, "Cr 3d": 0.77, "B 2p": 0.079}}, "ground_state": {"method": "r²SCAN", "program": "our DFT code", "energy_above_hull_meV_per_atom": 63, "magnetic_order": "antiferromagnetic"}, "notes_on_the_results": {"notes": ["Within 1.5 eV of the Fermi level the density of states, per eV and atom and averaged over about 0.1 eV, is highest (0.73) at +1.45 eV. Within 1.5 eV of the Fermi level it is lowest (0.25) at the lower end of that range."]}, "run_times": {"this_property": ["Our DFT code, r²SCAN single point with density of states (20 atoms, 726 k-points, 4,851-point k-mesh for the density of states, spin-polarised): 4.6 min on 16 vCPUs (AMD EPYC)."]}}